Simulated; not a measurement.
{"formula": "Ba2AuO2Br", "space_group": "R-3m", "property": "refractive index and optical absorption", "method": {"name": "r²SCAN+rVV10 by independent particles, moved to HSE06's gap, without excitons, local fields, phonons or spin–orbit coupling", "program": "dft", "known_error": "In our tests on 54 crystals with direct gaps over 1.2 eV, it missed the refractive index measured below the gap by 3% on average, while Abbe numbers were about a quarter too high, and absorption near the edge was often only half the measured."}, "notes": ["If p, d or f levels of Au form a band edge, spin–orbit coupling mixes them, which can brighten a weak or forbidden transition, though not one that parity forbids, and can shrink the spread between polarisations.", "The onsets share the error of HSE06's gap. In our tests on 150 semiconductors to which it gave 1 to 4 eV, HSE06 missed the measured gap by 0.3 eV on average, and was up to about 1 eV too narrow in ionic ones.", "Coordinates of k are in the reciprocal axes of the conventional cell.", "The remaining notes are on the crystal's structure and ground state.", "In our tests on compounds of Rh, Ir, Pd, Pt or Au with oxygen or a halogen, the gap in r²SCAN+rVV10 was typically 30 to 50% narrower than HSE06's, which may itself be too wide.", "With spin–orbit coupling a gap in r²SCAN+rVV10 is usually too narrow, so it needn't be nearer the real one than the gap without."], "caution": "Some of these results are doubtful; see the notes after them.", "structure": {"cell": {"a": 4.317, "c": 29.646}, "sites": [["Ba", "6c", 0, 0, 0.2462], ["Au", "3a", 0, 0, 0], ["O", "6c", 0, 0, 0.0674], ["Br", "3b", 0, 0, 0.5]], "relaxed_in": "r²SCAN+rVV10", "starting_structure": "a calculated one, made by putting other elements into a structure from the Materials Project or the Crystallography Open Database and relaxing it with the learned potential PET-OMat"}, "values": {"refractive_index_at_long_wavelengths": 1.92, "electronic_permittivity": 3.7, "refractive_index_at_589_nm": 1.98, "refractive_index_at_589_nm_by_polarisation": {"across c": 1.97, "along c": 1.99}, "birefringence_at_long_wavelengths": 0.013, "birefringence_at_589_nm": 0.012, "abbe_number": 23, "onset_of_direct_absorption_at_1_per_μm_eV": 3.73, "onset_above_band_gap_eV": 0.25, "onset_of_direct_absorption_at_10_per_μm_eV": 4.93, "direct_absorption_at_589_nm_per_μm": 0, "efficiency_of_an_ideal_solar_cell_0.5_μm_thick_by_direct_absorption_percent": 0.8}, "ground_state": {"method": "r²SCAN+rVV10", "program": "dft", "energy_above_hull_meV_per_atom": 10, "magnetic_order": "none"}, "notes_on_the_results": {"notes": ["Every transition is moved up by 0.98 eV, which makes the least direct gap 3.48 eV, as in HSE06. That is also its band gap.", "The transition across r²SCAN+rVV10's least direct gap, at the zone-boundary point k = (0.5, 0, 0.5), is weak: its Kane energy 2|p|²/m is 0.04 eV, as a mean over polarisations (0.06 across c and 0.00 along c). The first transition at that point whose mean Kane energy is 1 eV or more lies 1.43 eV higher.", "Some polarisation reaches 1 per μm at 3.57 eV, and at 3.74 eV all of them do, a spread of 0.17 eV. By axis, it is first reached at 3.57 eV across c and 3.74 eV along c.", "Up to 10 eV, the mean ε₂, smoothed by 0.1 eV, has 5 peaks, of which the lowest in energy and the most prominent are 0.78 at 4.1 eV, 3.4 at 5.4 eV, 3.3 at 6.7 eV and 5.2 at 9.2 eV.", "Spin–orbit coupling, which is left out, narrows the least direct gap by 0.12 eV, and may move the onsets by as much."]}, "run_times": {"this_property": ["HSE06 single point with band energies (6 atoms, 64 k-points, bands at 3 k-points): 12 s on 16 vCPUs (Intel Xeon).", "r²SCAN+rVV10 single point with independent-particle optics (6 atoms, 121 k-points, 69 bands, k·p interpolation between the k-points): 12 s on 4 vCPUs (AMD EPYC).", "r²SCAN+rVV10 single point with independent-particle optics (6 atoms, 121 k-points, 1 k-point for the optics, 24 empty bands): 8 s on 4 vCPUs (AMD EPYC).", "Together these used 4.5 vCPU-minutes."]}}